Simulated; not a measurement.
{"formula": "MgTa2O6", "space_group": "P4_2/mnm", "property": "spin–orbit splittings at the band edges", "method": {"name": "r²SCAN with spin–orbit coupling", "program": "dft", "known_error": "In our tests on 11 semiconductors with no atom heavier than tellurium, r²SCAN's split-off energies were typically 5% under the measured ones (in Carrier and Wei, arXiv:cond-mat/0403409), while its gaps are usually too narrow, and its spin splittings have had only one test against measurement (Sakano et al., arXiv:1205.3005)."}, "notes": ["The bands, and so the gap, were made self-consistent with spin–orbit coupling, with no atom moved.", "The crystal has an inversion, which with time reversal keeps every level twofold, so no band's spins are split.", "Coordinates of k are in the reciprocal axes of the conventional cell.", "The remaining notes are on the crystal's structure and ground state.", "A real form can lie above another if it is made at high pressure or temperature. DFT can also misrank two forms, as r²SCAN puts rutile above anatase, and hcp Co above bcc.", "In a wide-gap oxide of Ti, V, Nb, Ta, Mo or W, the gap in r²SCAN is typically 0 to 15% below the measured edge of absorption, by our tests."], "structure": {"cell": {"a": 4.724, "c": 9.191}, "sites": [["Mg", "2a", 0, 0, 0], ["Ta", "4e", 0, 0, 0.3322], ["O", "4f", 0.3106, 0.3106, 0], ["O", "8j", 0.2977, 0.2977, 0.3244]], "relaxed_in": "r²SCAN", "starting_structure": "a measured one from the Crystallography Open Database"}, "values": {"r²SCAN_gap_without_the_coupling_eV": 3.4, "r²SCAN_gap_with_the_coupling_eV": 3.39, "valence_top_at": "Γ", "conduction_bottom_at": "near k = (0.22, 0, 0)", "valence_spin_splitting_meV": 0, "valence_spin_splitting_coefficient_α_eV_Å": 0, "conduction_spin_splitting_meV": 0, "conduction_spin_splitting_coefficient_α_eV_Å": 0}, "measured": ["Measured: band gap 4.28 eV (absorption edge in optical transmission).", "Measured: optical gap 4.28 eV (at an unstated temperature, from the absorption edge in transmission, on a single crystal)."], "ground_state": {"method": "r²SCAN", "program": "dft", "energy_above_hull_meV_per_atom": 6, "magnetic_order": "none"}, "notes_on_the_results": {"notes": ["Without the coupling, neither edge is a threefold level that lies clear of the other bands, so no split-off energy is given.", "The remaining notes are on the crystal's structure and ground state.", "The crystal lies 6 meV per atom above another structure of this formula, one built by analogy with a form of CdTa₂O₆, in space group Pbcn."]}, "run_times": {"this_property": ["r²SCAN+SOC single point with band energies (18 atoms, 75 k-points, with a search for the band edges): 2.8 min on 16 vCPUs (Intel Xeon)."]}}